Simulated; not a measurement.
{"formula": "Mn2Pd3Pt", "space_group": "Cmmm", "property": "relaxed structure and formation energy", "method": {"name": "r²SCAN", "program": "our DFT code", "known_error": "On magnetic metals in our tests, it missed measured formation enthalpies by 0.08 eV per atom and volumes by 2% on average. Its competing phases and elements may have used any of our builds. Put on one zero, their energies agreed within 0.13 meV per atom in nine of ten, but about one magnetic run in fifty ended in another state."}, "notes": ["A learned potential took the relaxation's first steps, and DFT finished it. No distortion of lower symmetry was looked for, except any that an order of spins or orbitals brings, so the crystal may be unstable against one.", "The values with spin–orbit coupling rest on a further run, with no atom moved and the spins started along c. All the others leave it out. In our tests on six compounds, our DFT code and VASP differed by 0.01 eV per atom on average in the coupling's effect on the formation energy.", "The hull is built from a list of measured and predicted phases of these elements, in the same method. Most of those were relaxed by a learned potential and then loosely by DFT, which in a few left the potential's cell as it was.", "In our tests the cohesive energies of 22 transition metals missed by 0.4 eV per atom on average, and a compound carries its elements' errors in proportion.", "The states at the Fermi level are averaged over about 0.1 eV.", "A label such as Pd1 counts that element's sites, in the structure's order.", "The formation energy is relative to antiferromagnetic δ-Mn (lower in r²SCAN than its usual form), fcc Pd (ferromagnetic in r²SCAN, unlike the real metal; the moments lower that metal by about 10 meV per Pd atom) and fcc Pt.", "Our list of phases has no other structure of this formula, so none was compared.", "r²SCAN can give a metal moments that are too large, or that the real one lacks, and can choose the wrong order.", "r²SCAN's large moments on Mn made several metals' volumes over 5% too large in our tests."], "values": {"formation_energy_eV_per_atom": -0.47, "energy_above_hull_meV_per_atom": 27, "cohesive_energy_eV_per_atom": 4.54, "band_gap_eV": 0.0, "states_at_fermi_level_per_eV_per_atom": 0.35, "unenhanced_sommerfeld_coefficient_mJ_per_K2_per_mol_of_atoms": 0.83, "density_g_per_cm3": 11.61, "volume_Å3_per_atom": 14.88, "magnetic_order": "antiferromagnetic", "kind_of_order_is_decided_in_this_method": true, "net_moment_μB_per_formula_unit": 0.0, "formation_energy_with_spin_orbit_eV_per_atom": -0.459, "band_gap_with_spin_orbit_eV": 0.0, "states_at_fermi_level_with_spin_orbit_per_eV_per_atom": 0.37, "dimensions_of_bonding": 3, "is_polar": false, "nearest_neighbours_Å": {"Mn–Pd": 2.7, "Mn–Pt": 2.74, "Pd–Pd": 2.74}, "neighbours": {"Mn": "8 Pd (2 at 2.70, 4 at 2.75 and 2 at 2.77 Å), 2 Pt at 2.74 Å and 2 Mn at 2.88 Å [cuboctahedron]", "Pd1": "4 Mn at 2.70 Å, 4 Pt at 2.75 Å and 4 Pd at 2.81 Å [cuboctahedron]", "Pd2": "4 Pd (2 at 2.74 and 2 at 2.81 Å), 6 Mn (4 at 2.75 and 2 at 2.77 Å) and 2 Pt at 2.77 Å [cuboctahedron]", "Pt": "4 Mn at 2.74 Å and 8 Pd (4 at 2.75 and 4 at 2.77 Å) [cuboctahedron]"}, "shortest_distances_of_other_pairs_Å": {"Pt–Pt": 3.83}, "lowest_mixture_of_other_formulas": [{"formula": "MnPd3", "space_group": "I4/mmm", "share_of_atoms": 0.667, "formation_energy_eV_per_atom": -0.364, "structure_is_from": "the Materials Project"}, {"formula": "MnPt", "space_group": "P4/mmm", "share_of_atoms": 0.333, "formation_energy_eV_per_atom": -0.76, "structure_is_from": "the Materials Project"}], "energy_above_that_mixture_meV_per_atom": 27}, "structure": {"cell": {"a": 3.938, "b": 11.841, "c": 3.83}, "sites": [["Mn", "4i", 0, 0.3389, 0], ["Pd", "2c", 0.5, 0, 0.5], ["Pd", "4j", 0, 0.1695, 0.5], ["Pt", "2a", 0, 0, 0]], "relaxed_in": "r²SCAN", "before_relaxation": {"source": "a calculated one from the Alexandria database", "space_group": "Cmmm", "cell": {"a": 3.956, "b": 12.012, "c": 3.83}, "sites": [["Mn", "4i", 0, 0.3411, 0], ["Pd", "2c", 0.5, 0, 0.5], ["Pd", "4j", 0, 0.1696, 0.5], ["Pt", "2a", 0, 0, 0]]}}, "repeats": [{"of": "relaxation and ground state", "report": ["VASP relaxed Mn₂Pd₃Pt again in r²SCAN, from our DFT code's structure but with its own starting spins, with VASP's own PAW files and energies of the elements. Our DFT code's values are in brackets.", "It has space group Cmmm, with a = 3.937 Å (3.938 Å), b = 11.867 Å (11.841 Å), c = 3.831 Å (3.830 Å), and no atom shifted by more than 0.001 Å within the cell.", "Formation energy: −0.472 eV per atom (−0.470).", "Volume: 14.92 Å³ per atom (14.88).", "Gap: 0.00 eV (0.00).", "Net moment: 0.00 μB per formula unit (0.00).", "Largest site moment: 4.15 μB (4.14).", "Magnetism: antiferromagnetic, with no net moment. Spins are opposed in all of the Mn–Mn pairs at 2.89 Å and in 1/3 at 3.83 Å. The spins form alternating (010) layers, 2.1 to 3.8 Å apart. The moments within atomic spheres, whose radii are about 0.4 of each atom's shortest bond and so grow with it, are Mn ±4.15, Pd2 ±0.04 μB.", "This is the lowest state found from 12 collinear starts. On the structure relaxed from parallel spins, rougher runs with fewer k-points give the states these energies in meV per Mn, by the share of Mn–Mn pairs that are opposed: this order (all at 2.94 Å and 1/3 at 3.82 Å), −55; all at 2.94 Å and none at 3.82 Å, −49; all at 2.94 Å and all at 3.82 Å, −41; half at 2.94 Å and none at 3.82 Å, −11.2; parallel, 0. With each relaxed and with the full k-points, this state lies 71 meV per Mn below parallel spins. The list leaves out further states, from −10.4 up."], "run_times": {"this_calculation": ["The learned potential PET-OMat, finite-difference Hessian to precondition DFT's relaxation, 3 runs (6 atoms): 9 to 11 s each on 4 vCPUs (AMD EPYC), summing to 30 s."]}}], "run_times": {"relaxation_and_ground_state": ["The learned potential PET-OMat, first guess at the structure, which DFT may not use (6 atoms): 11 s on 4 vCPUs (AMD EPYC).", "Our DFT code, r²SCAN single point, 8 runs (6 atoms, spin-polarised): from 12 s (120 k-points) to 62 s (972 k-points) on 4 vCPUs (Intel Xeon), summing to 4.5 min.", "Our DFT code, r²SCAN single point, 10 runs (12 atoms, spin-polarised, light settings): from 6 s (240 k-points) to 33 s (270 k-points) on 16 vCPUs, summing to 2.0 min.", "Our DFT code, r²SCAN relaxation, 3 runs (spin-polarised): from 7 s (6 atoms, 400 k-points, 5 steps) to 14 s (12 atoms, 200 k-points, 6 steps) on 16 vCPUs (AMD EPYC), summing to 30 s.", "Our DFT code, r²SCAN single point with band energies (6 atoms, 972 k-points, bands at 375 k-points, spin-polarised): 46 s on 16 vCPUs (Intel Xeon).", "Our DFT code, r²SCAN single point with density of states (6 atoms, 192 k-points, 1,536-point k-mesh for the density of states, spin-polarised): 8 s on 16 vCPUs (AMD EPYC).", "Our DFT code, r²SCAN+SOC single point with density of states (6 atoms, 192 k-points, 1,536-point k-mesh for the density of states): 54 s on 16 vCPUs (Intel Xeon).", "Together these used 87 vCPU-minutes."]}}